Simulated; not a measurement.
{"formula": "YNi(SO4)(OH)3", "space_group": "Pnma", "property": "refractive index and optical absorption", "method": {"name": "r²SCAN+U by independent particles, moved to HSE06's gap, without excitons, local fields, phonons or spin–orbit coupling", "program": "dft", "known_error": "We have no test on magnets, and in our tests on 54 other crystals with direct gaps over 1.2 eV, it missed the refractive index measured below the gap by 3% on average."}, "notes": ["In a magnet one shift for all transitions is crude, and those within an ion's own shell, which colour many such crystals, are missing.", "The onsets share the error of HSE06's gap. In our tests on 44 magnetic insulators of 3d metals, HSE06 missed the measured gap, mostly an edge of absorption, by 0.7 eV on average, and was usually too wide.", "The remaining notes are on the crystal's structure and ground state.", "In our tests on oxides of divalent Mn or Ni, the gap in r²SCAN with a U was mostly too narrow, by up to 1.8 eV.", "r²SCAN+U can choose the wrong magnetic order, or give one to a crystal that really has none."], "structure": {"cell": {"a": 6.965, "b": 7.249, "c": 10.301}, "sites": [["Y", "4c", 0.2395, 0.25, 0.1977], ["Ni", "4a", 0, 0, 0], ["H", "4c", 0.23, 0.25, 0.9264], ["H", "8d", 0.0235, 0.0485, 0.7622], ["S", "4c", 0.1205, 0.25, 0.5542], ["O", "4c", 0.0517, 0.25, 0.4171], ["O", "4c", 0.1268, 0.25, 0.9901], ["O", "4c", 0.4602, 0.25, 0.853], ["O", "8d", 0.0467, 0.5665, 0.8081], ["O", "8d", 0.2372, 0.082, 0.576]], "relaxed_in": "r²SCAN+U (U = 2.4 eV on Ni)", "starting_structure": "a measured one from the Crystallography Open Database"}, "values": {"refractive_index_at_long_wavelengths": 1.69, "electronic_permittivity": 2.87, "refractive_index_at_589_nm": 1.71, "refractive_index_at_589_nm_by_polarisation": {"along a": 1.72, "along b": 1.7, "along c": 1.71}, "birefringence_at_long_wavelengths": 0.018, "birefringence_at_589_nm": 0.019, "abbe_number": 65, "onset_of_direct_absorption_at_1_per_μm_eV": 5.82, "onset_above_band_gap_eV": 0.12, "onset_of_direct_absorption_at_10_per_μm_eV": 7.16, "direct_absorption_at_589_nm_per_μm": 0, "efficiency_of_an_ideal_solar_cell_0.5_μm_thick_by_direct_absorption_percent": 0.0}, "ground_state": {"method": "r²SCAN+U", "program": "dft", "energy_above_hull_meV_per_atom": 0, "magnetic_order": "antiferromagnetic"}, "notes_on_the_results": {"notes": ["Every transition is moved up by 1.28 eV, which makes the least direct gap 5.71 eV, as in HSE06. That is also its band gap, to within 0.02 eV.", "The transition across r²SCAN+U's least direct gap, at Γ, is forbidden or nearly so: its Kane energy 2|p|²/m is under 0.01 eV. The first transition at that point whose mean Kane energy is 1 eV or more lies 2.44 eV higher.", "Some polarisation reaches 1 per μm at 5.79 eV, and at 6.69 eV all of them do, a spread of 0.90 eV. By axis, it is first reached at 5.79 eV along a, 5.81 eV along b and 6.56 eV along c. In between, the strongest absorption falls back to 0.01 per μm, at 5.98 eV.", "Up to 13 eV, the mean ε₂, smoothed by 0.1 eV, has peaks of 0.27 at 6.1 eV, 0.84 at 7.3 eV and 3.4 at 11.3 eV."]}, "run_times": {"this_property": ["HSE06 single point with band energies (52 atoms, 18 k-points, bands at 7 k-points, spin-polarised): 75 s on 32 vCPUs (AMD EPYC).", "r²SCAN+U single point with independent-particle optics (52 atoms, 90 k-points, 326 bands, k·p interpolation between the k-points, spin-polarised): 3.0 min on 16 vCPUs (AMD EPYC).", "r²SCAN+U single point with independent-particle optics (52 atoms, 90 k-points, 1 k-point for the optics, 119 empty bands, spin-polarised): 2.5 min on 16 vCPUs (AMD EPYC).", "Together these used 2.1 vCPU-hours."]}}